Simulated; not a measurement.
{"series": "on hydroxylated α-Al₂O₃(0001), with 15.3 bridging OH per nm²: TiL₄ binds at O–H and loses L as HL", "what_changes": "the ligand L", "about": "These values are gathered from the members' own records, and the series may have further members that aren't given here. A pair of members is compared in the methods that have both. The methods disagree on it if two put it in opposite orders, each by more than any stated margin, and it's otherwise too close to tell if one is within that margin. Signs are counted likewise. A percentage is null where the mean size is within the margin. Agreement between methods doesn't show that they're right.", "quantities": [{"quantity": "the barrier from the lowest earlier minimum on the surface to the saddle, in eV", "methods_and_checks": ["Plane-wave PAW DFT on slabs in the DFT code, with no zero-point terms. A learned potential proposed the structures, r²SCAN+rVV10 converged them, and any other method is a single point on those. This sort of step missed our check against measurements. Against 4 measured apparent activation energies, of silanes with silica's OH and of water with Al–CH₃, with zero-point terms added, r²SCAN+rVV10 was off by 0.27 eV on average (31% of their mean size), and too low in 2. On the same structures the error was 0.26 eV (30%) in HSE06-D3(BJ), 0.28 eV (33%) in rev-vdW-DF2, 0.48 eV (56%) in RPBE. Of 5 differences over 0.3 eV between those cases, r²SCAN+rVV10 had the right sign in 3, and was off by 0.45 eV (55%) on average. One reference was measured in supercritical CO₂, and one is our slope through two measured rates. No barrier of a metal precursor, or on a nitride, was checked. As a rough test of energies, one molecule's ligand exchanges in r²SCAN+rVV10 released this share of a whole cycle's measured heat, which includes the film's condensation: 72% for Al₂O₃. RPBE has no dispersion term, so can put a state that dispersion binds, as it does a large adsorbed molecule, far too high. The methods' agreement is therefore also counted without it."], "members": [{"member": "Cl", "note": "Its own record lists a doubt. Its largest rise ends at a product far above its lowest. Its barrier is out of a deeper well, in which a bond has already changed.", "r²SCAN+rVV10": 0.64, "HSE06-D3(BJ)": 0.67, "rev-vdW-DF2": 0.6, "RPBE": 0.42, "ωB97M-V": 0.7}, {"member": "OiPr", "r²SCAN+rVV10": 0.89, "HSE06-D3(BJ)": 0.98, "rev-vdW-DF2": 0.93, "RPBE": 1.44, "ωB97M-V": 1.05}], "agreement": {"margin": 0.03, "all methods but RPBE": {"on_each_member's_sign": {"agree": 2, "disagree": 0}, "on_each_pair's_order": {"agree": 1, "disagree": 0}}, "all methods": {"on_each_member's_sign": {"agree": 2, "disagree": 0}, "on_each_pair's_order": {"agree": 1, "disagree": 0}}, "HSE06-D3(BJ) against r²SCAN+rVV10": {"on_each_member's_sign": {"agree": 2, "disagree": 0}, "on_each_pair's_order": {"agree": 1, "disagree": 0}, "mean_difference": 0.06, "mean_absolute_difference_as_percent_of_the_mean_size": 7.8, "mean_absolute_difference_in_changes_between_members_as_percent_of_their_mean_size": 24.0}, "rev-vdW-DF2 against r²SCAN+rVV10": {"on_each_member's_sign": {"agree": 2, "disagree": 0}, "on_each_pair's_order": {"agree": 1, "disagree": 0}, "mean_difference": 0.0, "mean_absolute_difference_as_percent_of_the_mean_size": 5.2, "mean_absolute_difference_in_changes_between_members_as_percent_of_their_mean_size": 32.0}, "ωB97M-V against r²SCAN+rVV10": {"on_each_member's_sign": {"agree": 2, "disagree": 0}, "on_each_pair's_order": {"agree": 1, "disagree": 0}, "mean_difference": 0.11, "mean_absolute_difference_as_percent_of_the_mean_size": 14.4, "mean_absolute_difference_in_changes_between_members_as_percent_of_their_mean_size": 40.0}, "RPBE against r²SCAN+rVV10": {"on_each_member's_sign": {"agree": 2, "disagree": 0}, "on_each_pair's_order": {"agree": 1, "disagree": 0}, "mean_difference": 0.165, "mean_absolute_difference_as_percent_of_the_mean_size": 50.3, "mean_absolute_difference_in_changes_between_members_as_percent_of_their_mean_size": 308.0}}}, {"quantity": "the largest rise on the whole way from the reactants to the products, any desorption included, in eV", "methods_and_checks": ["Plane-wave PAW DFT on slabs in the DFT code, with no zero-point terms. A learned potential proposed the structures, r²SCAN+rVV10 converged them, and any other method is a single point on those. This sort of step missed our check against measurements. Against 4 measured apparent activation energies, of silanes with silica's OH and of water with Al–CH₃, with zero-point terms added, r²SCAN+rVV10 was off by 0.27 eV on average (31% of their mean size), and too low in 2. On the same structures the error was 0.26 eV (30%) in HSE06-D3(BJ), 0.28 eV (33%) in rev-vdW-DF2, 0.48 eV (56%) in RPBE. Of 5 differences over 0.3 eV between those cases, r²SCAN+rVV10 had the right sign in 3, and was off by 0.45 eV (55%) on average. One reference was measured in supercritical CO₂, and one is our slope through two measured rates. No barrier of a metal precursor, or on a nitride, was checked. As a rough test of energies, one molecule's ligand exchanges in r²SCAN+rVV10 released this share of a whole cycle's measured heat, which includes the film's condensation: 72% for Al₂O₃. RPBE has no dispersion term, so can put a state that dispersion binds, as it does a large adsorbed molecule, far too high. The methods' agreement is therefore also counted without it."], "members": [{"member": "Cl", "note": "Its own record lists a doubt. Its largest rise ends at a product far above its lowest. Its barrier is out of a deeper well, in which a bond has already changed.", "r²SCAN+rVV10": 1.19, "HSE06-D3(BJ)": 1.21, "rev-vdW-DF2": 1.11, "RPBE": 0.63, "ωB97M-V": 1.08}, {"member": "OiPr", "r²SCAN+rVV10": 0.9, "HSE06-D3(BJ)": 0.98, "rev-vdW-DF2": 0.93, "RPBE": 2.31, "ωB97M-V": 1.05}], "agreement": {"margin": 0.03, "all methods but RPBE": {"on_each_member's_sign": {"agree": 2, "disagree": 0}, "on_each_pair's_order": {"agree": 0, "disagree": 0, "too_close_to_tell": 1}}, "all methods": {"on_each_member's_sign": {"agree": 2, "disagree": 0}, "on_each_pair's_order": {"agree": 0, "disagree": 1}}, "HSE06-D3(BJ) against r²SCAN+rVV10": {"on_each_member's_sign": {"agree": 2, "disagree": 0}, "on_each_pair's_order": {"agree": 1, "disagree": 0}, "mean_difference": 0.05, "mean_absolute_difference_as_percent_of_the_mean_size": 4.8, "mean_absolute_difference_in_changes_between_members_as_percent_of_their_mean_size": 20.7}, "rev-vdW-DF2 against r²SCAN+rVV10": {"on_each_member's_sign": {"agree": 2, "disagree": 0}, "on_each_pair's_order": {"agree": 1, "disagree": 0}, "mean_difference": -0.025, "mean_absolute_difference_as_percent_of_the_mean_size": 5.3, "mean_absolute_difference_in_changes_between_members_as_percent_of_their_mean_size": 37.9}, "ωB97M-V against r²SCAN+rVV10": {"on_each_member's_sign": {"agree": 2, "disagree": 0}, "on_each_pair's_order": {"agree": 0, "disagree": 0, "too_close_to_tell": 1}, "mean_difference": 0.02, "mean_absolute_difference_as_percent_of_the_mean_size": 12.4, "mean_absolute_difference_in_changes_between_members_as_percent_of_their_mean_size": 89.7}, "RPBE against r²SCAN+rVV10": {"on_each_member's_sign": {"agree": 2, "disagree": 0}, "on_each_pair's_order": {"agree": 0, "disagree": 1}, "mean_difference": 0.425, "mean_absolute_difference_as_percent_of_the_mean_size": 94.3, "mean_absolute_difference_in_changes_between_members_as_percent_of_their_mean_size": 679.3}}}, {"quantity": "the saddle's energy from the gas, in eV", "methods_and_checks": ["Plane-wave PAW DFT on slabs in the DFT code, with no zero-point terms. A learned potential proposed the structures, r²SCAN+rVV10 converged them, and any other method is a single point on those. This sort of step missed our check against measurements. Against 4 measured apparent activation energies, of silanes with silica's OH and of water with Al–CH₃, with zero-point terms added, r²SCAN+rVV10 was off by 0.27 eV on average (31% of their mean size), and too low in 2. On the same structures the error was 0.26 eV (30%) in HSE06-D3(BJ), 0.28 eV (33%) in rev-vdW-DF2, 0.48 eV (56%) in RPBE. Of 5 differences over 0.3 eV between those cases, r²SCAN+rVV10 had the right sign in 3, and was off by 0.45 eV (55%) on average. One reference was measured in supercritical CO₂, and one is our slope through two measured rates. No barrier of a metal precursor, or on a nitride, was checked. As a rough test of energies, one molecule's ligand exchanges in r²SCAN+rVV10 released this share of a whole cycle's measured heat, which includes the film's condensation: 72% for Al₂O₃. RPBE has no dispersion term, so can put a state that dispersion binds, as it does a large adsorbed molecule, far too high. The methods' agreement is therefore also counted without it."], "members": [{"member": "Cl", "note": "Its own record lists a doubt. Its largest rise ends at a product far above its lowest. Its barrier is out of a deeper well, in which a bond has already changed.", "r²SCAN+rVV10": -0.79, "HSE06-D3(BJ)": -1.05, "rev-vdW-DF2": -0.71, "RPBE": 0.59, "ωB97M-V": -0.76}, {"member": "OiPr", "r²SCAN+rVV10": -0.76, "HSE06-D3(BJ)": -0.79, "rev-vdW-DF2": -0.48, "RPBE": 2.31, "ωB97M-V": -0.68}], "agreement": {"margin": 0.03, "all methods but RPBE": {"on_each_member's_sign": {"agree": 2, "disagree": 0}, "on_each_pair's_order": {"agree": 0, "disagree": 0, "too_close_to_tell": 1}}, "all methods": {"on_each_member's_sign": {"agree": 0, "disagree": 2}, "on_each_pair's_order": {"agree": 0, "disagree": 0, "too_close_to_tell": 1}}, "HSE06-D3(BJ) against r²SCAN+rVV10": {"on_each_member's_sign": {"agree": 2, "disagree": 0}, "on_each_pair's_order": {"agree": 0, "disagree": 0, "too_close_to_tell": 1}, "mean_difference": -0.145, "mean_absolute_difference_as_percent_of_the_mean_size": 18.7, "mean_absolute_difference_in_changes_between_members_as_percent_of_their_mean_size": 766.7}, "rev-vdW-DF2 against r²SCAN+rVV10": {"on_each_member's_sign": {"agree": 2, "disagree": 0}, "on_each_pair's_order": {"agree": 0, "disagree": 0, "too_close_to_tell": 1}, "mean_difference": 0.18, "mean_absolute_difference_as_percent_of_the_mean_size": 23.2, "mean_absolute_difference_in_changes_between_members_as_percent_of_their_mean_size": 666.7}, "ωB97M-V against r²SCAN+rVV10": {"on_each_member's_sign": {"agree": 2, "disagree": 0}, "on_each_pair's_order": {"agree": 0, "disagree": 0, "too_close_to_tell": 1}, "mean_difference": 0.055, "mean_absolute_difference_as_percent_of_the_mean_size": 7.1, "mean_absolute_difference_in_changes_between_members_as_percent_of_their_mean_size": 166.7}, "RPBE against r²SCAN+rVV10": {"on_each_member's_sign": {"agree": 0, "disagree": 2}, "on_each_pair's_order": {"agree": 0, "disagree": 0, "too_close_to_tell": 1}, "mean_difference": 2.23, "mean_absolute_difference_as_percent_of_the_mean_size": 287.1, "mean_absolute_difference_in_changes_between_members_as_percent_of_their_mean_size": 5633.3}}}, {"quantity": "the adsorption energy, in eV", "methods_and_checks": ["Plane-wave PAW DFT on slabs in the DFT code, with no zero-point terms. A learned potential proposed the structures, r²SCAN+rVV10 converged them, and any other method is a single point on those. This sort of step missed our check against measurements. Against 4 measured apparent activation energies, of silanes with silica's OH and of water with Al–CH₃, with zero-point terms added, r²SCAN+rVV10 was off by 0.27 eV on average (31% of their mean size), and too low in 2. On the same structures the error was 0.26 eV (30%) in HSE06-D3(BJ), 0.28 eV (33%) in rev-vdW-DF2, 0.48 eV (56%) in RPBE. Of 5 differences over 0.3 eV between those cases, r²SCAN+rVV10 had the right sign in 3, and was off by 0.45 eV (55%) on average. One reference was measured in supercritical CO₂, and one is our slope through two measured rates. No barrier of a metal precursor, or on a nitride, was checked. As a rough test of energies, one molecule's ligand exchanges in r²SCAN+rVV10 released this share of a whole cycle's measured heat, which includes the film's condensation: 72% for Al₂O₃. RPBE has no dispersion term, so can put a state that dispersion binds, as it does a large adsorbed molecule, far too high. The methods' agreement is therefore also counted without it."], "members": [{"member": "Cl", "note": "Its own record lists a doubt. Its largest rise ends at a product far above its lowest. Its barrier is out of a deeper well, in which a bond has already changed.", "r²SCAN+rVV10": -1.3, "HSE06-D3(BJ)": -1.55, "rev-vdW-DF2": -1.08, "RPBE": 0.63, "ωB97M-V": -1.33}, {"member": "OiPr", "r²SCAN+rVV10": -1.66, "HSE06-D3(BJ)": -1.76, "rev-vdW-DF2": -1.41, "RPBE": 0.87, "ωB97M-V": -1.74}], "agreement": {"margin": 0.03, "all methods but RPBE": {"on_each_member's_sign": {"agree": 2, "disagree": 0}, "on_each_pair's_order": {"agree": 1, "disagree": 0}}, "all methods": {"on_each_member's_sign": {"agree": 0, "disagree": 2}, "on_each_pair's_order": {"agree": 0, "disagree": 1}}, "HSE06-D3(BJ) against r²SCAN+rVV10": {"on_each_member's_sign": {"agree": 2, "disagree": 0}, "on_each_pair's_order": {"agree": 1, "disagree": 0}, "mean_difference": -0.175, "mean_absolute_difference_as_percent_of_the_mean_size": 11.8, "mean_absolute_difference_in_changes_between_members_as_percent_of_their_mean_size": 41.7}, "rev-vdW-DF2 against r²SCAN+rVV10": {"on_each_member's_sign": {"agree": 2, "disagree": 0}, "on_each_pair's_order": {"agree": 1, "disagree": 0}, "mean_difference": 0.235, "mean_absolute_difference_as_percent_of_the_mean_size": 15.9, "mean_absolute_difference_in_changes_between_members_as_percent_of_their_mean_size": 8.3}, "ωB97M-V against r²SCAN+rVV10": {"on_each_member's_sign": {"agree": 2, "disagree": 0}, "on_each_pair's_order": {"agree": 1, "disagree": 0}, "mean_difference": -0.055, "mean_absolute_difference_as_percent_of_the_mean_size": 3.7, "mean_absolute_difference_in_changes_between_members_as_percent_of_their_mean_size": 13.9}, "RPBE against r²SCAN+rVV10": {"on_each_member's_sign": {"agree": 0, "disagree": 2}, "on_each_pair's_order": {"agree": 0, "disagree": 1}, "mean_difference": 2.23, "mean_absolute_difference_as_percent_of_the_mean_size": 150.7, "mean_absolute_difference_in_changes_between_members_as_percent_of_their_mean_size": 166.7}}}, {"quantity": "the reaction energy, in eV", "methods_and_checks": ["Plane-wave PAW DFT on slabs in the DFT code, with no zero-point terms. A learned potential proposed the structures, r²SCAN+rVV10 converged them, and any other method is a single point on those. This sort of step missed our check against measurements. Against 4 measured apparent activation energies, of silanes with silica's OH and of water with Al–CH₃, with zero-point terms added, r²SCAN+rVV10 was off by 0.27 eV on average (31% of their mean size), and too low in 2. On the same structures the error was 0.26 eV (30%) in HSE06-D3(BJ), 0.28 eV (33%) in rev-vdW-DF2, 0.48 eV (56%) in RPBE. Of 5 differences over 0.3 eV between those cases, r²SCAN+rVV10 had the right sign in 3, and was off by 0.45 eV (55%) on average. One reference was measured in supercritical CO₂, and one is our slope through two measured rates. No barrier of a metal precursor, or on a nitride, was checked. As a rough test of energies, one molecule's ligand exchanges in r²SCAN+rVV10 released this share of a whole cycle's measured heat, which includes the film's condensation: 72% for Al₂O₃. RPBE has no dispersion term, so can put a state that dispersion binds, as it does a large adsorbed molecule, far too high. The methods' agreement is therefore also counted without it."], "members": [{"member": "Cl", "note": "Its own record lists a doubt. Its largest rise ends at a product far above its lowest. Its barrier is out of a deeper well, in which a bond has already changed.", "r²SCAN+rVV10": -1.33, "HSE06-D3(BJ)": -1.62, "rev-vdW-DF2": -1.17, "RPBE": -0.14, "ωB97M-V": -1.46}, {"member": "OiPr", "r²SCAN+rVV10": -1.26, "HSE06-D3(BJ)": -1.42, "rev-vdW-DF2": -1.07, "RPBE": 0.51, "ωB97M-V": -1.32}], "agreement": {"margin": 0.03, "all methods but RPBE": {"on_each_member's_sign": {"agree": 2, "disagree": 0}, "on_each_pair's_order": {"agree": 1, "disagree": 0}}, "all methods": {"on_each_member's_sign": {"agree": 1, "disagree": 1}, "on_each_pair's_order": {"agree": 1, "disagree": 0}}, "HSE06-D3(BJ) against r²SCAN+rVV10": {"on_each_member's_sign": {"agree": 2, "disagree": 0}, "on_each_pair's_order": {"agree": 1, "disagree": 0}, "mean_difference": -0.225, "mean_absolute_difference_as_percent_of_the_mean_size": 17.4, "mean_absolute_difference_in_changes_between_members_as_percent_of_their_mean_size": 185.7}, "rev-vdW-DF2 against r²SCAN+rVV10": {"on_each_member's_sign": {"agree": 2, "disagree": 0}, "on_each_pair's_order": {"agree": 1, "disagree": 0}, "mean_difference": 0.175, "mean_absolute_difference_as_percent_of_the_mean_size": 13.5, "mean_absolute_difference_in_changes_between_members_as_percent_of_their_mean_size": 42.9}, "ωB97M-V against r²SCAN+rVV10": {"on_each_member's_sign": {"agree": 2, "disagree": 0}, "on_each_pair's_order": {"agree": 1, "disagree": 0}, "mean_difference": -0.095, "mean_absolute_difference_as_percent_of_the_mean_size": 7.3, "mean_absolute_difference_in_changes_between_members_as_percent_of_their_mean_size": 100.0}, "RPBE against r²SCAN+rVV10": {"on_each_member's_sign": {"agree": 1, "disagree": 1}, "on_each_pair's_order": {"agree": 1, "disagree": 0}, "mean_difference": 1.48, "mean_absolute_difference_as_percent_of_the_mean_size": 114.3, "mean_absolute_difference_in_changes_between_members_as_percent_of_their_mean_size": 828.6}}}]}